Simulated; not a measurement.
{"formula": "NbPtB", "space_group": "Cmcm", "property": "surface energy and work function", "of": {"face": "(1 1 0)", "terminations": ["Nb, with Nb at 0.61 Å beneath it as cut", "Pt, with B at 0.55 Å beneath it as cut"]}, "method": {"name": "r²SCAN on a slab", "program": "dft", "known_error": "In our r²SCAN tests, work functions were 0.2 eV too low on average and up to 0.7 (37 faces of 16 crystals), and five elements' mean surface energies within 21% of measurement; compounds' are untested."}, "notes": ["The surface stress is rough: in our test on one face of a metal, it went from 0.8 to 1.9 N/m with the mesh and the thickness.", "The cut breaks 26.4 Nb–B (2.43 to 2.48 Å), 22.0 Nb–Pt (2.76 to 2.99 Å), 8.8 Nb–Nb (3.45 Å) and 8.8 Pt–Pt (2.79 Å) bonds per nm², for the two new faces together.", "The slab's two sides differ, so its energy and stress are their means, and any pair of numbers is in the order of the terminations.", "The slab is bare and stoichiometric. A learned potential (PET-OMat) chose its cut and starting positions, from which r²SCAN relaxed it, with its middle held. A reconstruction may have been missed, and no other thickness was tried.", "The values leave out spin–orbit coupling."], "values": {"mean_surface_energy_J_per_m2": 2.98, "work_function_eV": [4.17, 4.86], "mean_tensile_surface_stress_averaged_over_directions_N_per_m": 2.7, "outer_atoms_move_out_from_slab_middle_A": [{"Nb": -0.24}, {"Pt": -0.11}]}, "structure": {"cell": {"a": 3.45, "b": 14.003, "c": 3.147}, "sites": [["Nb", "4c", 0, 0.091, 0.25], ["Pt", "4c", 0, 0.3044, 0.25], ["B", "4c", 0, 0.4688, 0.25]], "relaxed_in": "r²SCAN", "starting_structure": "a calculated one from the Alexandria database", "slab": {"atoms": 30, "thickness_A": 16.7, "surface_cell": {"a": 3.15, "b": 7.21, "gamma": 90.0}}}, "ground_state": {"method": "r²SCAN", "program": "dft", "energy_above_hull_meV_per_atom": 8, "magnetic_order": "none"}, "notes_on_the_results": {"notes": ["Another cut of this face gives 2.97 J/m², as the mean of its two sides."]}, "run_times": {"this_property": ["The learned potential PET-OMat, first guess at the structure, which DFT may not use (6 atoms): 9 s on 4 vCPUs (Intel Xeon).", "The learned potential PET-OMat, screening and relaxations of candidate slabs, 3 runs (at most 112 atoms): from 28 s (1 face) to 2.7 min (14 faces) on 16 vCPUs (AMD EPYC), summing to 3.9 min.", "r²SCAN relaxation in a fixed cell, 4 runs (cell with vacuum): from 8 s (12 atoms, 132 k-points, 5 steps) to 91 s (60 atoms, 36 k-points, 6 steps) on 16 vCPUs (AMD EPYC), summing to 2.5 min.", "r²SCAN single point (12 atoms, 288 k-points, cell with vacuum): 51 s on 4 vCPUs (Intel Xeon).", "r²SCAN single point, 7 runs: from 8 s (6 atoms, 2,736 k-points) to 1.7 min (60 atoms, 72 k-points, cell with vacuum) on 16 vCPUs, summing to 4.3 min.", "Together these used 2.9 vCPU-hours.", "These runs were for 4 cuts of its faces together."]}}